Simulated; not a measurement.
{"formula": "Tl3TmBi2Se6", "space_group": "C2/m", "property": "refractive index and optical absorption", "method": {"name": "r²SCAN+rVV10 by independent particles, moved to HSE06's gap, without excitons, local fields, phonons or spin–orbit coupling", "program": "our DFT code", "known_error": "We have no test with 4f electrons held in the core, and in our tests on 54 other crystals with direct gaps over 1.2 eV, it missed the refractive index measured below the gap by 3% on average."}, "notes": ["Coordinates of k are in the reciprocal axes of the conventional cell.", "The remaining notes are on the crystal's structure and ground state.", "Tm is calculated as trivalent, with its 4f electrons held in the core, so their moment and levels are left out. Its PAW file is pslibrary's, regenerated with an added f projector that was set by agreement with VASP.", "Tm's empty 4f level may really lie below the conduction band, and narrow the gap.", "Without spin–orbit coupling, the gap in r²SCAN+rVV10 of a compound of Pb, Bi or Po can be far wider than the real one, as it is in PbTe and Bi₂Te₃.", "With spin–orbit coupling a gap in r²SCAN+rVV10 is usually too narrow, so it needn't be nearer the real one than the gap without.", "The ground state's values with spin–orbit coupling are our DFT code's without it, plus the changes that VASP finds in r²SCAN, since our DFT code can't add it with our PAW files that hold 4f electrons in the core."], "caution": "Some of these results are doubtful; see the notes after them.", "values": {"refractive_index_at_long_wavelengths": 3.47, "electronic_permittivity": 12.0, "refractive_index_at_589_nm": 4.53, "refractive_index_at_589_nm_by_polarisation": {"along b": 4.44, "perpendicular to the bc plane": 4.47, "along c": 4.68}, "birefringence_at_long_wavelengths": 0.078, "birefringence_at_589_nm": 0.237, "abbe_number": null, "onset_of_direct_absorption_at_1_per_μm_eV": 1.86, "onset_above_band_gap_eV": 0.68, "onset_of_direct_absorption_at_10_per_μm_eV": 2.23, "direct_absorption_at_589_nm_per_μm": 7.3, "efficiency_of_an_ideal_solar_cell_0.5_μm_thick_by_direct_absorption_percent": 14.6}, "structure": {"cell": {"a": 7.268, "b": 12.589, "c": 7.971, "beta": 107.68}, "sites": [["Tl", "2a", 0, 0, 0], ["Tl", "4g", 0, 0.3315, 0], ["Tm", "2d", 0, 0.5, 0.5], ["Bi", "4h", 0, 0.1664, 0.5], ["Se", "4i", 0.2487, 0, 0.7125], ["Se", "8j", 0.2315, 0.3388, 0.7115]], "relaxed_in": "r²SCAN+rVV10", "starting_structure": "a calculated one from the Alexandria database"}, "ground_state": {"method": "r²SCAN+rVV10", "program": "our DFT code", "energy_above_hull_meV_per_atom": 2, "magnetic_order_without_4f_moments": "none"}, "notes_on_the_results": {"notes": ["Every transition is moved up by 0.24 eV, which makes the least direct gap 1.61 eV, as in HSE06. The band gap in HSE06 is 1.18 eV, and without phonons nothing is absorbed between the two.", "The transition across r²SCAN+rVV10's least direct gap, at the zone-boundary point k = (0, 1, 0), is forbidden or nearly so: its Kane energy 2|p|²/m is under 0.01 eV. The first transition at that point whose mean Kane energy is 1 eV or more lies 0.29 eV higher.", "Some polarisation reaches 1 per μm at 1.83 eV, and at 1.93 eV all of them do, a spread of 0.11 eV. The first polarisation lies at 48° from c and the last along b, 90° apart.", "Up to 9 eV, the mean ε₂, smoothed by 0.1 eV, has a peak of 27 at 3.3 eV.", "Light of 589 nm lies above the direct gap, so the index there is the real part of a complex one, which we haven't tested and which can change fast with the wavelength. The mean index rises by 0.7999 from 656 to 486 nm, for an Abbe number of 4.4, which doesn't count, since the crystal absorbs at or near those wavelengths.", "Sunlight (AM1.5G) offers 40.8 mA/cm² above the band gap of 1.18 eV, of which a film 500 nm thick on a mirror, with no reflection at its front, absorbs 18.3 by direct transitions. With only the radiative loss of a perfect absorber with that gap, a film's efficiency would be 14.6%. With so indirect a gap a real film also absorbs with a phonon's help, as silicon does, and could be far more efficient.", "With Tl and Bi, spin–orbit coupling could lower the edge by anything from almost nothing to about 1.2 eV, and no value from this spectrum is corrected for that. If p, d or f levels of Tl and Bi form a band edge, spin–orbit coupling mixes them, which can brighten a weak or forbidden transition, though not one that parity forbids, and can shrink the spread between polarisations. The 4f electrons of Tm are held in the core, so every transition from or to them is missing, and the real crystal can absorb light below these onsets.", "Spin–orbit coupling, which is left out, may take much of so narrow a gap or invert it, which would make this spectrum's edge false.", "The onsets share the error of HSE06's gap. We have no test on a narrow gap among heavy atoms with 4f electrons in the core, and in our tests on 56 compounds of Tl, Pb or Bi, HSE06 without spin–orbit coupling missed the measured gap by 0.5 eV on average, and was usually too wide.", "The remaining notes are on the crystal's structure and ground state.", "The ground state's band edges weren't searched for again with spin–orbit coupling, so its gap with that may be too wide."]}, "run_times": {"this_property": ["Our DFT code, HSE06 single point with band energies (12 atoms, 45 k-points, bands at 6 k-points): 8.4 min on 16 vCPUs (Intel Xeon).", "Our DFT code, r²SCAN+rVV10 single point with independent-particle optics (12 atoms, 48 k-points, 155 bands, k·p interpolation between the k-points): 92 s on 4 vCPUs (Intel Xeon).", "Our DFT code, r²SCAN+rVV10 single point with independent-particle optics (12 atoms, 48 k-points, 1 k-point for the optics, 25 empty bands): 94 s on 4 vCPUs (Intel Xeon).", "Together these used 2.5 vCPU-hours."]}}